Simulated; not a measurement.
{"series": "Responses to fields and strains: AlN with n Mg on cation sites and n Si on cation sites, in a cell of 48 formula units, as a film at 0% strain", "what_changes": "the number n", "about": "These values are gathered from the members' own records, and the series may have further members that aren't given here. A pair of members is compared in the methods that have both. The methods disagree on it if two put it in opposite orders, each by more than any stated margin, and it's otherwise too close to tell if one is within that margin. Signs are counted likewise. A percentage is null where the mean size is within the margin. Agreement between methods doesn't show that they're right.", "quantities": [{"quantity": "the wurtzite phase's static permittivity along c", "methods_and_checks": ["DFT, for one domain at 0 K, from structures that the learned potential PET-MAD proposed. Each functional has its own relaxations. Against measurements, the static permittivity of stress-free cells in r²SCAN+rVV10 had errors of −35 to +15% (9 values) in AlN and its alloys."], "members": [{"member": "n = 0 (Al48N48)", "r²SCAN+rVV10": 9.15, "r²SCAN": 9.17, "PBEsol": 9.8, "LDA": 9.53}, {"member": "n = 4 (Al40Mg4Si4N48)", "r²SCAN+rVV10": 9.31, "r²SCAN": 9.34, "PBEsol": 9.99, "LDA": 9.73}, {"member": "n = 8 (Al32Mg8Si8N48)", "r²SCAN+rVV10": 9.37, "r²SCAN": 9.41, "PBEsol": 10.06, "LDA": 9.78}], "agreement": {"margin": 0.05, "all methods": {"on_each_member's_sign": {"agree": 3, "disagree": 0}, "on_each_pair's_order": {"agree": 2, "disagree": 0, "too_close_to_tell": 1}}, "r²SCAN against r²SCAN+rVV10": {"on_each_member's_sign": {"agree": 3, "disagree": 0}, "on_each_pair's_order": {"agree": 3, "disagree": 0}, "mean_difference": 0.03, "mean_absolute_difference_as_percent_of_the_mean_size": 0.3, "mean_absolute_difference_in_changes_between_members_as_percent_of_their_mean_size": 9.1}, "PBEsol against r²SCAN+rVV10": {"on_each_member's_sign": {"agree": 3, "disagree": 0}, "on_each_pair's_order": {"agree": 3, "disagree": 0}, "mean_difference": 0.673, "mean_absolute_difference_as_percent_of_the_mean_size": 7.3, "mean_absolute_difference_in_changes_between_members_as_percent_of_their_mean_size": 18.2}, "LDA against r²SCAN+rVV10": {"on_each_member's_sign": {"agree": 3, "disagree": 0}, "on_each_pair's_order": {"agree": 2, "disagree": 0, "too_close_to_tell": 1}, "mean_difference": 0.403, "mean_absolute_difference_as_percent_of_the_mean_size": 4.3, "mean_absolute_difference_in_changes_between_members_as_percent_of_their_mean_size": 18.2}}}, {"quantity": "the wurtzite phase's e33, in C/m²", "methods_and_checks": ["DFT, for one domain at 0 K, from structures that the learned potential PET-MAD proposed. Each functional has its own relaxations. Against measurements, the constants e of stress-free cells in r²SCAN+rVV10 had errors of −13 to +24% (14 values) in AlN and its alloys."], "members": [{"member": "n = 0 (Al48N48)", "r²SCAN+rVV10": 1.51, "r²SCAN": 1.47, "PBEsol": 1.59, "LDA": 1.65}, {"member": "n = 4 (Al40Mg4Si4N48)", "r²SCAN+rVV10": 1.49, "r²SCAN": 1.44, "PBEsol": 1.57, "LDA": 1.64}, {"member": "n = 8 (Al32Mg8Si8N48)", "r²SCAN+rVV10": 1.45, "r²SCAN": 1.39, "PBEsol": 1.51, "LDA": 1.59}], "agreement": {"margin": 0.015, "all methods": {"on_each_member's_sign": {"agree": 3, "disagree": 0}, "on_each_pair's_order": {"agree": 2, "disagree": 0, "too_close_to_tell": 1}}, "r²SCAN against r²SCAN+rVV10": {"on_each_member's_sign": {"agree": 3, "disagree": 0}, "on_each_pair's_order": {"agree": 3, "disagree": 0}, "mean_difference": -0.05, "mean_absolute_difference_as_percent_of_the_mean_size": 3.4, "mean_absolute_difference_in_changes_between_members_as_percent_of_their_mean_size": 33.3}, "PBEsol against r²SCAN+rVV10": {"on_each_member's_sign": {"agree": 3, "disagree": 0}, "on_each_pair's_order": {"agree": 3, "disagree": 0}, "mean_difference": 0.0733, "mean_absolute_difference_as_percent_of_the_mean_size": 4.9, "mean_absolute_difference_in_changes_between_members_as_percent_of_their_mean_size": 33.3}, "LDA against r²SCAN+rVV10": {"on_each_member's_sign": {"agree": 3, "disagree": 0}, "on_each_pair's_order": {"agree": 2, "disagree": 0, "too_close_to_tell": 1}, "mean_difference": 0.143, "mean_absolute_difference_as_percent_of_the_mean_size": 9.7, "mean_absolute_difference_in_changes_between_members_as_percent_of_their_mean_size": 16.7}}}, {"quantity": "the wurtzite phase's d33 with its plane clamped, in pm/V", "methods_and_checks": ["DFT, for one domain at 0 K, from structures that the learned potential PET-MAD proposed. Each functional has its own relaxations. Against measurements, the constants d of stress-free cells in r²SCAN+rVV10 had errors of −22 to +28% (9 values) in AlN and its alloys."], "members": [{"member": "n = 0 (Al48N48)", "r²SCAN+rVV10": 3.93, "r²SCAN": 3.82, "PBEsol": 4.48, "LDA": 4.44}, {"member": "n = 4 (Al40Mg4Si4N48)", "r²SCAN+rVV10": 4.11, "r²SCAN": 3.97, "PBEsol": 4.7, "LDA": 4.68}, {"member": "n = 8 (Al32Mg8Si8N48)", "r²SCAN+rVV10": 4.16, "r²SCAN": 4.01, "PBEsol": 4.72, "LDA": 4.71}], "agreement": {"margin": 0.05, "all methods": {"on_each_member's_sign": {"agree": 3, "disagree": 0}, "on_each_pair's_order": {"agree": 2, "disagree": 0, "too_close_to_tell": 1}}, "r²SCAN against r²SCAN+rVV10": {"on_each_member's_sign": {"agree": 3, "disagree": 0}, "on_each_pair's_order": {"agree": 2, "disagree": 0, "too_close_to_tell": 1}, "mean_difference": -0.133, "mean_absolute_difference_as_percent_of_the_mean_size": 3.3, "mean_absolute_difference_in_changes_between_members_as_percent_of_their_mean_size": 17.4}, "PBEsol against r²SCAN+rVV10": {"on_each_member's_sign": {"agree": 3, "disagree": 0}, "on_each_pair's_order": {"agree": 2, "disagree": 0, "too_close_to_tell": 1}, "mean_difference": 0.567, "mean_absolute_difference_as_percent_of_the_mean_size": 13.9, "mean_absolute_difference_in_changes_between_members_as_percent_of_their_mean_size": 17.4}, "LDA against r²SCAN+rVV10": {"on_each_member's_sign": {"agree": 3, "disagree": 0}, "on_each_pair's_order": {"agree": 2, "disagree": 0, "too_close_to_tell": 1}, "mean_difference": 0.543, "mean_absolute_difference_as_percent_of_the_mean_size": 13.4, "mean_absolute_difference_in_changes_between_members_as_percent_of_their_mean_size": 26.1}}}, {"quantity": "the wurtzite phase's thickness coupling kt², in %", "methods_and_checks": ["DFT, for one domain at 0 K, from structures that the learned potential PET-MAD proposed. Each functional has its own relaxations. Against measurements, the coupling of stress-free cells in r²SCAN+rVV10 had errors of −4 to +94% (7 values) in AlN and its alloys."], "members": [{"member": "n = 0 (Al48N48)", "r²SCAN+rVV10": 6.8, "r²SCAN": 6.5, "PBEsol": 7.6, "LDA": 8.0}, {"member": "n = 4 (Al40Mg4Si4N48)", "r²SCAN+rVV10": 6.9, "r²SCAN": 6.5, "PBEsol": 7.7, "LDA": 8.2}, {"member": "n = 8 (Al32Mg8Si8N48)", "r²SCAN+rVV10": 6.8, "r²SCAN": 6.3, "PBEsol": 7.4, "LDA": 7.9}], "agreement": {"margin": 0.15, "all methods": {"on_each_member's_sign": {"agree": 3, "disagree": 0}, "on_each_pair's_order": {"agree": 0, "disagree": 0, "too_close_to_tell": 3}}, "r²SCAN against r²SCAN+rVV10": {"on_each_member's_sign": {"agree": 3, "disagree": 0}, "on_each_pair's_order": {"agree": 0, "disagree": 0, "too_close_to_tell": 3}, "mean_difference": -0.4, "mean_absolute_difference_as_percent_of_the_mean_size": 5.9, "mean_absolute_difference_in_changes_between_members_as_percent_of_their_mean_size": null}, "PBEsol against r²SCAN+rVV10": {"on_each_member's_sign": {"agree": 3, "disagree": 0}, "on_each_pair's_order": {"agree": 0, "disagree": 0, "too_close_to_tell": 3}, "mean_difference": 0.733, "mean_absolute_difference_as_percent_of_the_mean_size": 10.7, "mean_absolute_difference_in_changes_between_members_as_percent_of_their_mean_size": null}, "LDA against r²SCAN+rVV10": {"on_each_member's_sign": {"agree": 3, "disagree": 0}, "on_each_pair's_order": {"agree": 0, "disagree": 0, "too_close_to_tell": 3}, "mean_difference": 1.2, "mean_absolute_difference_as_percent_of_the_mean_size": 17.6, "mean_absolute_difference_in_changes_between_members_as_percent_of_their_mean_size": null}}}, {"quantity": "the wurtzite phase's C33, in GPa", "methods_and_checks": ["DFT, for one domain at 0 K, from structures that the learned potential PET-MAD proposed. Each functional has its own relaxations. Against measurements, the stiffness of stress-free cells in r²SCAN+rVV10 had errors of −16 to +14% (19 values) in AlN and its alloys."], "members": [{"member": "n = 0 (Al48N48)", "r²SCAN+rVV10": 384.0, "r²SCAN": 384.0, "PBEsol": 354.0, "LDA": 371.0}, {"member": "n = 4 (Al40Mg4Si4N48)", "r²SCAN+rVV10": 363.0, "r²SCAN": 362.0, "PBEsol": 334.0, "LDA": 349.0}, {"member": "n = 8 (Al32Mg8Si8N48)", "r²SCAN+rVV10": 348.0, "r²SCAN": 347.0, "PBEsol": 321.0, "LDA": 336.0}], "agreement": {"margin": 1.5, "all methods": {"on_each_member's_sign": {"agree": 3, "disagree": 0}, "on_each_pair's_order": {"agree": 3, "disagree": 0}}, "r²SCAN against r²SCAN+rVV10": {"on_each_member's_sign": {"agree": 3, "disagree": 0}, "on_each_pair's_order": {"agree": 3, "disagree": 0}, "mean_difference": -0.667, "mean_absolute_difference_as_percent_of_the_mean_size": 0.2, "mean_absolute_difference_in_changes_between_members_as_percent_of_their_mean_size": 2.8}, "PBEsol against r²SCAN+rVV10": {"on_each_member's_sign": {"agree": 3, "disagree": 0}, "on_each_pair's_order": {"agree": 3, "disagree": 0}, "mean_difference": -28.7, "mean_absolute_difference_as_percent_of_the_mean_size": 7.9, "mean_absolute_difference_in_changes_between_members_as_percent_of_their_mean_size": 8.3}, "LDA against r²SCAN+rVV10": {"on_each_member's_sign": {"agree": 3, "disagree": 0}, "on_each_pair's_order": {"agree": 3, "disagree": 0}, "mean_difference": -13.0, "mean_absolute_difference_as_percent_of_the_mean_size": 3.6, "mean_absolute_difference_in_changes_between_members_as_percent_of_their_mean_size": 5.6}}}]}